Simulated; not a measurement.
{"fragment": "AlCpCl2", "formula": "AlC5H5Cl2", "abbreviations": {"Cp": "cyclopentadienyl, C5H5"}, "face": "IrAl(110)", "about": "Part of a network of reactions for the thermal atomic layer deposition of IrAl on itself. The slab was cut from the crystal at rev-vdW-DF2's lattice (a = 3.006 Å), and is 6.5 Å thick, with its lowest 50% of atoms held and Al and Ir outermost. In rev-vdW-DF2 it had the lowest surface energy, by only 1 to 3%, of 8 endings of 5 low-index faces that aren't polar, each in its smallest cell, at chemical potentials midway between those of the film's equilibria with its two neighbouring solids. In rev-vdW-DF2's tests of this slab with Cl, CO and an adatom, a finer k-mesh than the energies' moved an energy of adsorption by up to 0.04 eV (2.2%), a wider cell (where the site was the same) by 0.02 eV (1.0%), and more held layers by 0.08 eV (4.1%), where the percentages are of those energies' mean size.", "method": "Plane-wave PAW DFT. rev-vdW-DF2 made the structures and vibrations, from starts that learned potentials proposed, and r²SCAN+rVV10, optB88-vdW and RPBE are single points on those structures. optB88-vdW is close kin to rev-vdW-DF2, so their agreement shows little, and RPBE has no dispersion, so it binds large fragments too weakly. A star marks what is adsorbed. Each fragment is alone in its cell on a clean face, where a film that grows is crowded and rough. Energies are electronic, with no zero-point energy unless they say so. The slab is Al32Ir32, with its lowest 32 atoms held, in a cell of 1.02 nm² by 22.5 Å, with a dipole correction. Its k-mesh is 2×2 shifted for structures and 3×3 for energies, which are extrapolated from a Gaussian smearing of 0.2 eV. Each energy had a search for lower electronic states. rev-vdW-DF2's also tested for a magnet, and the other methods have spin only where it found one. Free molecules and solids were relaxed in rev-vdW-DF2 too, in cells and meshes of their own, and each method has one cutoff for them and the slab. Atoms count as bonded within 1.22 times the sum of their covalent radii plus 0.1 Å, and hollows of different stacking aren't told apart. Wavenumbers are with the slab held still, so by the reduced mass the stretch of a bond to one of its atoms is too low, by up to about half where that atom is much the lighter.", "search": "The learned potential PET-MAD relaxed 112 starts, which were made by docking it at random sites. It then tried 96 changes to the lowest. Another learned potential relaxed 144 more starts. DFT relaxed 2 of the proposed structures.", "known_errors": ["Against 9 binding energies of H, O and small molecules on Ru, Rh and Ir, derived from measurements, the mean absolute error was 0.33 eV (29% of the mean size) in rev-vdW-DF2, 0.49 (43%) in r²SCAN+rVV10, 0.33 (29%) in optB88-vdW and 0.29 (25%) in RPBE. In rev-vdW-DF2, all of them were too strong. RPBE's error is mostly that of NH₃ and two alkanes, which it binds too weakly or not at all. In rev-vdW-DF2, 7 differences between them of over 0.2 eV (0.61 on average) were 25% off, and 100% had the right sign. So rev-vdW-DF2 missed our pass mark (0.2 eV and 25%, with differences under 50% off and 85% right in sign). Trends between faces are barely tested. No measured case had a halogen, a precursor or a large ligand, or was on Mo or a compound.", "In all 26 whole reactions that were checked against tabulated enthalpies (of metal halides, carbonyls and RuO₄), all four methods put the way from the gaseous precursor to the film too far uphill, by a mean 1.6 to 1.9 eV a molecule (47% to 57% of the mean size). Their spread doesn't show this error, and how it's shared among the steps is unknown.", "A random 75 early fragments were searched again, about three times as hard and from another seed. In rev-vdW-DF2 that found a state over 0.1 eV lower (3% of a mean formation energy) in 6 of them, by at most 0.8 eV. The larger ones among them had had about 50 to 65 starts on PET-MAD, where later ones have 112."], "first_starts_that_became_something_else_on_PET-MAD": {"AlCpCl* + Cl*": 47, "Al(cyclo[CCHCHCHCH])Cl2* + H*": 3, "Al(Cp)* + 2 Cl*": 3, "Al([CH]1[CH][CH]2[CH][CH]12)Cl* + Cl*": 1}, "adsorption_energy_eV": {"reaction": "AlCpCl2(g) → AlCpCl2*", "rev-vdW-DF2": -3.14, "r²SCAN+rVV10": -3.56, "optB88-vdW": -2.91, "RPBE": -1.33, "range": "2.23 eV, 82% of their mean size (0.65 eV without RPBE)", "signs": "agree"}, "formation_energy_eV": {"reaction": "Al(solid) + 5 CH4(g) + 2 HCl(g) → AlCpCl2* + 8.5 H2(g)", "rev-vdW-DF2": 0.52, "r²SCAN+rVV10": 0.66, "optB88-vdW": 0.51, "RPBE": 3.1, "range": "2.59 eV, 216% of their mean size (0.15 eV without RPBE)", "signs": "agree"}, "desorption": {"about": "Whole, by detailed balance with an ideal gas, assuming that every collision sticks with no barrier, on 15 sites a nm². It may react sooner. The adsorbate's atoms vibrate harmonically on a rigid slab, with imaginary modes and those under 50 cm⁻¹ raised to that, which understates the entropy of what is loosely bound.", "°C": [200, 300, 400], "rev-vdW-DF2_zero_point_change_on_adsorbing_eV": -0.01, "free_energy_of_adsorption_at_10_Pa_eV": {"rev-vdW-DF2": [-1.64, -1.33, -1.02], "r²SCAN+rVV10": [-2.06, -1.75, -1.44], "optB88-vdW": [-1.41, -1.1, -0.79], "RPBE": [0.17, 0.48, 0.79]}, "log10_rate_constant_per_s": {"rev-vdW-DF2": [-13.7, -7.9, -3.9], "r²SCAN+rVV10": [-18.1, -11.6, -7.0], "optB88-vdW": [-11.3, -5.9, -2.2], "RPBE": [5.6, 8.0, 9.7], "range": [23.7, 19.6, 16.7], "range_without_RPBE": [6.8, 5.7, 4.8]}}, "in_rev-vdW-DF2": {"bonded": "Al to 1 Al and 1 Ir; C to 1 Ir (×4); C to 1 Al; Cl to 1 Ir", "bonds_to_the_slab_Å": {"Al1–Ir(s)": [2.45], "Al1–Al(s)": [2.69], "C2–Ir(s)": [2.21], "C4–Ir(s)": [2.25], "C6–Ir(s)": [2.21], "C8–Ir(s)": [2.23], "C10–Al(s)": [2.33], "Cl12–Ir(s)": [2.56]}, "own_bonds_Å": {"C2–C4": 1.45, "C4–C6": 1.5, "C6–C8": 1.45, "Al1–C10": 2.14, "C2–C10": 1.51, "C8–C10": 1.53, "Al1–Cl12": 2.28, "Al1–Cl13": 2.14}, "bader_charge_e": -0.28, "bader_charges_e": {"Al1": 2.23, "C2": -0.12, "C4": -0.17, "C6": -0.15, "C8": -0.14, "C10": -0.7, "Cl12": -0.68, "Cl13": -0.82}, "work_function_eV": {"clean": 5.22, "with_it": 5.08}, "d_band_centre_of_the_bonded_atoms_when_clean_eV": -1.69, "largest_move_of_a_slab_atom_Å": 0.15, "wavenumbers_cm-1": "47 74 86 107 156 165 176 211 247 278 312 349 384 397 500 562 583 739 754 859 868 873 917 932 961 976 1014 1035 1039 1148 1214 1251 1301 1323 2849 3054 3058 3067 3073", "poses_and_their_eV_above_it_on_the_structures_mesh": [["Al to 1 Al and 1 Ir; C to 1 Ir (×4); C to 1 Al; Cl to 1 Ir", 0.0], ["Al to 1 Ir; C to 1 Ir; Cl to 1 Ir", 0.68]], "structure_Å": "Al1 0.00 0.00 2.04; C2 2.14 -2.25 1.99; H3 1.43 -2.93 2.47; C4 3.54 -2.59 1.91; H5 3.95 -3.49 2.37; C6 4.33 -1.31 1.91; H7 5.30 -1.27 2.43; C8 3.39 -0.21 1.95; H9 3.66 0.73 2.43; C10 1.99 -0.76 2.22; H11 1.80 -0.59 3.30; Cl12 0.61 2.17 2.37; Cl13 -0.97 -0.68 3.82; Al(s) 1.65 -0.38 -0.05; Ir(s) -0.93 -0.37 -0.20; Ir(s) 2.58 -2.82 -0.10; Ir(s) 4.24 -0.41 -0.10; Ir(s) 0.83 2.10 -0.18"}, "notes_on_the_results": {"doubts": ["It has a ring that lies on the slab, and holds its Al by only one carbon, so it's well on the way to splitting."]}, "run_times": ["a search for a fragment's poses with the learned potential PET-MAD (77 atoms): 420 s on 16 vCPUs (AMD EPYC).", "relaxations with a learned potential, and not DFT (77 atoms): 26 s on one shared H100.", "rev-vdW-DF2 relaxation of a slab, 3 runs (64 to 77 atoms): 18 to 179 s each on 16 vCPUs (AMD EPYC, Intel Xeon).", "rev-vdW-DF2 single point on a slab, with a search for lower electronic states, 3 runs (64 to 77 atoms): 18 to 473 s each on 16 vCPUs (AMD EPYC, Intel Xeon).", "r²SCAN+rVV10 single point on a slab, with a search for lower electronic states, 2 runs (64 to 77 atoms): 67 to 354 s each on 16 vCPUs (AMD EPYC, Intel Xeon).", "optB88-vdW single point on a slab, with a search for lower electronic states, 2 runs (64 to 77 atoms): 24 to 51 s each on 16 vCPUs (AMD EPYC, Intel Xeon).", "RPBE single point on a slab, with a search for lower electronic states, 2 runs (64 to 77 atoms): 18 to 22 s each on 16 vCPUs (AMD EPYC).", "rev-vdW-DF2 force constants of an adsorbate by finite differences in the DFT code, 3 runs (77 atoms): 322 to 386 s each on 16 vCPUs (AMD EPYC, Intel Xeon)."]}